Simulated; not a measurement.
{"formula": "NiPt3", "space_group": "Pm-3m", "property": "surface energy and work function", "of": {"face": "(1 1 1)", "termination": "NiPt3, with NiPt3 at 2.22 Å beneath it as cut"}, "method": {"name": "r²SCAN on a slab", "program": "dft", "known_error": "In our r²SCAN tests on four faces of Fe and Ni, work functions were 0.25 to 1.0 eV too low, and Fe's mean surface energy matched measurement; other magnets' are untested."}, "notes": ["The slab was started in the crystal's magnetic order, and no other was tried at the face.", "The surface stress is rough: in our test on one face of a metal, it went from 0.8 to 1.9 N/m with the mesh and the thickness.", "The moments are sizes, for each element's outermost atoms, however deep those lie. Each is within a sphere whose radius is about 0.4 of its atom's shortest bond, so a change in that bond at the face changes the value by that alone.", "The cut breaks 23.4 Ni–Pt (2.72 Å) and 23.4 Pt–Pt (2.72 Å) bonds per nm², for the two new faces together.", "The slab is bare and stoichiometric. A learned potential (PET-OMat) chose its cut and starting positions, from which r²SCAN relaxed it. A reconstruction may have been missed, and no other thickness was tried.", "The values leave out spin–orbit coupling.", "The remaining notes are on the crystal's structure and ground state.", "r²SCAN can give a metal moments that are too large, or that the real one lacks, and can choose the wrong order."], "caution": "Some of these results are doubtful; see the notes after them.", "structure": {"cell": {"a": 3.851}, "sites": [["Ni", "1a", 0, 0, 0], ["Pt", "3c", 0, 0.5, 0.5]], "relaxed_in": "r²SCAN", "starting_structure": "a calculated one from the Materials Project", "slab": {"atoms": 24, "thickness_A": 13.3, "surface_cell": {"a": 5.45, "b": 5.45, "gamma": 120.0}}}, "values": {"surface_energy_J_per_m2": 1.7, "work_function_eV": 5.28, "tensile_surface_stress_averaged_over_directions_N_per_m": 3.6, "outer_atoms_move_out_from_slab_middle_A": {"Ni": -0.03, "Pt": 0.0}, "moment_within_spheres_of_topmost_atoms_μB": {"Ni": 1.17}, "their_moment_within_spheres_in_the_crystal_μB": {"Ni": 1.08}}, "ground_state": {"method": "r²SCAN", "program": "dft", "energy_above_hull_meV_per_atom": 13, "magnetic_order": "antiferromagnetic"}, "notes_on_the_results": {"notes": ["The crystal itself has a stress across the face that comes to 0.8 N/m, so the surface stress may be off by about as much.", "The remaining notes are on the crystal's structure and ground state.", "Another structure of this formula, one built by analogy with a form of CoPt₃, in space group R-3m, lies 10 meV per atom below the crystal."]}, "run_times": {"this_property": ["The learned potential PET-OMat, first guess at the structure, which DFT may not use (8 atoms): 14 s on 4 vCPUs (AMD EPYC).", "The learned potential PET-OMat, screening and relaxations of candidate slabs, 3 runs (at most 96 atoms): from 24 s (1 face) to 92 s (8 faces) on 16 vCPUs (AMD EPYC), summing to 2.7 min.", "r²SCAN relaxation in a fixed cell, 4 runs (spin-polarised, cell with vacuum): from 39 s (24 atoms, 49 k-points, 4 steps) to 1.8 min (32 atoms, 35 k-points, 6 steps) on 16 vCPUs (AMD EPYC), summing to 5.0 min.", "r²SCAN single point, 4 runs (spin-polarised, cell with vacuum): from 77 s (24 atoms, 100 k-points) to 2.5 min (32 atoms, 80 k-points) on 16 vCPUs (AMD EPYC), summing to 7.5 min.", "r²SCAN single point, 3 runs (8 atoms, spin-polarised): from 4.2 min (1,700 k-points) to 6.4 min (1,500 k-points) on 4 vCPUs, summing to 15 min.", "Together these used 5.1 vCPU-hours.", "These runs were for 4 cuts of its faces together."]}}